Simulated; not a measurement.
{"formula": "Ca3Ga8Al3", "space_group": "Immm", "property": "orbital make-up of the electronic states", "method": {"name": "r²SCAN, with Löwdin's projections of the states", "program": "our DFT code", "known_error": "In our tests on 61 crystals, our DFT code and VASP agreed within 0.05 eV on a centre and 1 point on a share nine times in ten, but another choice of orbitals often changes a share by 10 to 60% of itself, and typically moves a centre by 0.1 eV, or by 0.3 for an early metal's d and 0.7 for a metal's p."}, "notes": ["Our DFT code projects the states on free atoms' orbitals, made orthogonal by Löwdin's method, and our own script averages over energy, so counts and shares are approximate.", "A shell's centre is the mean energy of the middle 80% of its filled states, over all its element's atoms, and its marks are the means around their 10% and 90% points. Its count includes its share of the bonds, so a formally empty shell has one too.", "Energies are from the Fermi level, and states are counted down to −17 eV. A shell may have gaps between its marks, so its centre is a mean and needn't be a level. Weight in a distant band can pull a mark far out, and the centre too.", "Densities of states are of both spins, and are converged to about 5%, except beside narrow peaks and in dips. Those at the Fermi level are averaged over about 0.1 eV, so beside a steep edge they take in its tail.", "The rest of the states lies in shells that aren't named, such as most elements' outer s, or in no orbital, as between the atoms. Most metals' empty p shells aren't projected on, so their neighbours' counts and shares take in part of that weight.", "The empty d shell of Ca is projected on for the shares, and not for the counts.", "The d shell of Ca is wide enough to take in part of the neighbours' states, so its weight at the Fermi level can be too high."], "values": {"filled_shells": {"Ga 4s": {"electrons_per_atom": 1.1, "centre_eV": -6.66, "lower_mark_eV": -10.0, "upper_mark_eV": -2.0}, "Ga 4p": {"electrons_per_atom": 2.4, "centre_eV": -3.48, "lower_mark_eV": -8.1, "upper_mark_eV": -0.8}, "Al 3p": {"electrons_per_atom": 2.2, "centre_eV": -3.86, "lower_mark_eV": -8.5, "upper_mark_eV": -0.8}}, "states_at_the_fermi_level_per_eV_per_atom": 0.31, "mean_states_per_eV_per_atom_in_ranges_from_the_fermi_level": {"−1.5 to 0 eV": 0.32, "−0.3 to 0 eV": 0.35, "0 to 0.3 eV": 0.27, "0 to 1.5 eV": 0.35}, "shares_at_the_fermi_level_percent": {"Ga 4p": 44, "Ca 3d": 20, "Al 3p": 14, "Ga 4s": 11, "the rest": 11}, "states_at_the_fermi_level_per_eV_per_atom_of_its_element": {"Ca 3d": 0.28, "Ga 4s": 0.059, "Ga 4p": 0.24, "Al 3p": 0.2}}, "structure": {"cell": {"a": 4.253, "b": 9.823, "c": 12.948}, "sites": [["Ca", "2a", 0, 0, 0], ["Ca", "4i", 0, 0, 0.3072], ["Ga", "8l", 0, 0.2812, 0.143], ["Ga", "8l", 0, 0.3708, 0.3399], ["Al", "2d", 0.5, 0, 0.5], ["Al", "4h", 0, 0.206, 0.5]], "relaxed_in": "r²SCAN", "starting_structure": "a calculated one from the Alexandria database"}, "ground_state": {"method": "r²SCAN", "program": "our DFT code", "energy_above_hull_meV_per_atom": 47, "magnetic_order": "none"}, "notes_on_the_results": {"notes": ["Within 1.5 eV of the Fermi level the density of states, per eV and atom and averaged over about 0.1 eV, is highest (0.46) at the upper end of that range. Within 1.5 eV of the Fermi level it is lowest (0.27) at +0.15 eV."]}, "run_times": {"this_property": ["Our DFT code, r²SCAN single point with density of states, 2 runs (14 atoms, 9×9×9 k-mesh, 17×17×17 k-mesh for the density of states): 1.7 to 2.2 min each on 16 vCPUs (AMD EPYC).", "Of these, the runs added for the analysis of the shells (methods run: r²SCAN) used 35 vCPU-minutes.", "Of these, the runs added for the analysis of the Fermi level (methods run: r²SCAN) used 27 vCPU-minutes.", "A calculation may also rest on runs that weren't added for it."]}}